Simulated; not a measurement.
{"property": "core-level binding energies and their shifts (XPS)", "surface": "Mo(110), with half a layer of O in threefold hollows (2×1)", "species": "BuNH2 (butylamine), adsorbed whole. Its N is bonded to 1 Mo of the surface.", "structure_from": "r²SCAN+rVV10 in our DFT code relaxed it, after a search with a learned potential. It's the lowest structure found in which the adsorbate stays whole, and its reactions, which may lead lower, weren't searched for. In that functional it lies at -1.60 eV from the clean slab and the free adsorbate.", "series": ["Core levels after adsorption of ammonia and the primary amines, RNH2, on Mo(110), with half a layer of O in threefold hollows (2×1), changing the group R", "Core levels after adsorption of butyl compounds, BuX, on Mo(110), with half a layer of O in threefold hollows (2×1), changing the head group X", "Core levels after adsorption of BuNH2 on metals with adsorbed O, changing the metal, with its usual cover of O", "Core levels after adsorption of BuNH2 on the metals, nitrides and oxides that meet in selective deposition, changing the surface"], "slab": "The slab was cut from the bulk crystal, with 4 atomic layers. The lowest 2 are held at the bulk's places. Here its cell has 64 Mo, 8 O, 4 C, N and 11 H in all, on 1.12 nm², which makes 0.89 of the added species per nm². The pattern of O is borrowed from W(110).", "definition": "A binding energy is the energy that takes one electron out of that atom's core shell, with the other electrons relaxed and the nuclei held, as in the main line of an X-ray photoelectron spectrum (XPS). It counts from the Fermi level. For a shift from a gas, the clean face's work function is added. A shift is this line less the other, so that a positive one is a higher binding energy. Its initial-state part is the change in the depth of the shell's Kohn–Sham level without a hole, and its final-state part is the rest, which is negative where the hole is better screened. Satellites, multiplets and vibrations are left out.", "method": "Plane-wave PAW DFT in VASP 6.6.1, in r²SCAN, RPBE and PBEsol, all on that one structure, with a cutoff of 450 eV, real-space projectors, Gaussian smearing of 0.15 eV, a Γ-centred 3×3 mesh, and the Coulomb kernel cut off across the vacuum. The PAW files are Mo_sv, O, C, N_GW and H. Each energy is the difference of two self-consistent total energies, with and without the hole (ΔSCF). The hole is spherical and has no spin, and the rest of the core is frozen. The runs have no spin. The electron goes to the Fermi level. Our own classical correction, for a charge and its mirror image with the calculated dipole, takes out the repulsion of the hole's periodic images. Charges are Bader's, from critic2, and count the hole's own. They're only a rough guide to a shift, since a hole makes its atom's basin swell, and the border between two atoms of one element moves easily. So a species' gain of Bader electrons overstates what the hole draws from the slab, most of all where its atom is bonded to the surface. A bond here is a distance within about 0.4 Å of the sum of two covalent radii.", "scale": "The calculation gives only differences, so each functional is made to match one measured line of each element, which no shift depends on: N 1s at 405.52 eV in NH3 gas (as given by Jana and Herbert, 2023); C 1s at 290.84 eV in CH4 gas (as given by Wang and Chong, 2025); Mo 3d5/2 at 227.9 eV from the Fermi level in molybdenum (as given by the X-Ray Data Booklet).", "known_errors": "Our lab check was on faces of metals, clean and with atoms or small molecules. r²SCAN missed 19 measured shifts of the substrate's own top atoms by 0.07 eV on average, or 20% of their mean size (RPBE by 0.06 eV and PBEsol by 0.06 eV), and by 0.1 at most, and had the right sign in 15 of the 15 of 0.2 eV or more. It missed 34 binding energies by 0.20 eV on average, or 0.05% (RPBE by 0.26 eV and PBEsol by 0.27 eV), and by 0.7 at most. In a change of those from one species or surface to another it missed by 0.29 eV, or 23% of the changes' mean size. That met our own marks. It had no case like this one, with such a species on this sort of substrate, so these values' errors may be larger. On the molecules by which we chose the PAW files, r²SCAN's shifts differed on average from those of all-electron PySCF, whose whole core relaxes, by 0.04 eV for N (1%; 8 molecules; 0.02 eV in the final-state part alone), 0.05 eV for C (1%; 10 molecules; 0.03 eV in the final-state part alone) and 0.17 eV for Mo (3%; 4 molecules; 0.04 eV in the final-state part alone). In tests on Al, Cu or Ru, a line moved by 0.02 eV on average and 0.07 at most with the holes twice as far apart, at the same coverage (6 holes, in PBEsol); by 0.01 eV on average and 0.02 at most with a finer k-mesh (6 holes, in PBEsol); by 0.04 eV on average and 0.14 at most with a cutoff of 600 eV and exact projectors (6 holes, in r²SCAN). At the top of a tall species the holes' distance moved one by 0.11 eV. No thicker slab of a metal was tested. No shift of a surface species from a free molecule was checked against measurements, and such a one also has the error of the face's vacuum level. The lines are for this coverage, and include the field of the species in the other cells. In three PBEsol tests outside metals, a quarter of the coverage moved a line by 0.14 to 0.37 eV, or 14 to 27% of the species' change to the vacuum level. A line also depends on its structure: bonds 0.02 Å shorter moved one molecule's Hf 4f by 0.22 eV.", "substrate": {"about": "Its own lines are of a hole in a supercell of 64 atoms of the bulk crystal, at the slab's calculated lattice. The scales' crystals have lattices of their own, so even a pure metal's line can differ a little from the one that sets its scale.", "binding_energy_eV": {"Mo 3d5/2": {"r²SCAN": 227.9, "RPBE": 227.9, "PBEsol": 227.9}}, "clean_face's_work_function_eV": {"r²SCAN": 5.09, "RPBE": 4.9, "PBEsol": 5.16}, "work_function_with_the_species_in_r²SCAN_eV": 4.06}, "lines": [{"line": "N 1s", "atom": "N1", "which_is": "N in BuNH2, bonded to 2 H and C, and to Mo of the surface", "atoms_like_it_with_itself": 1, "bond_lengths_ang": {"H": [1.02, 1.02], "C": [1.49], "surface Mo": [2.34]}, "height_over_the_clean_face's_outermost_heavy_atom_ang": 1.3, "binding_energy_eV": {"r²SCAN": 399.88, "RPBE": 399.89, "PBEsol": 399.87}, "shifts": [{"from": "free BuNH2's N bonded to 2 H and C", "eV": {"r²SCAN": 0.22, "RPBE": 0.08, "PBEsol": 0.23}, "initial-state_part_in_r²SCAN_eV": 3.02, "final-state_part_in_r²SCAN_eV": -2.8}], "in_r²SCAN": {"bader_charge_without_and_with_the_hole_e": [-1.2, -1.28], "species'_gain_of_bader_electrons_with_the_hole": 0.35, "correction_for_the_hole's_images_already_included_eV": -0.05}}, {"line": "C 1s", "atom": "C2", "which_is": "C in BuNH2, bonded to 2 H, N and C", "atoms_like_it_with_itself": 1, "bond_lengths_ang": {"H": [1.09, 1.1], "N": [1.49], "C": [1.51]}, "height_over_the_clean_face's_outermost_heavy_atom_ang": 2.2, "binding_energy_eV": {"r²SCAN": 285.89, "RPBE": 285.9, "PBEsol": 285.84}, "shifts": [{"from": "free BuNH2's C bonded to 2 H, N and C", "eV": {"r²SCAN": -0.28, "RPBE": -0.4, "PBEsol": -0.31}, "initial-state_part_in_r²SCAN_eV": 1.68, "final-state_part_in_r²SCAN_eV": -1.96}], "in_r²SCAN": {"bader_charge_without_and_with_the_hole_e": [0.31, -0.79], "species'_gain_of_bader_electrons_with_the_hole": 0.32, "correction_for_the_hole's_images_already_included_eV": -0.13}}, {"line": "C 1s", "atom": "C3", "which_is": "C in BuNH2, bonded to 2 H and 2 C", "atoms_like_it_with_itself": 2, "bond_lengths_ang": {"H": [1.1, 1.1], "C": [1.52, 1.52]}, "height_over_the_clean_face's_outermost_heavy_atom_ang": 3.0, "doubt": "With a hole in every cell the work function is under 2 eV, so the species probably draws too many electrons. In one such test, putting the holes twice as far apart cut those by 30%, and the line by 0.11 eV.", "binding_energy_eV": {"r²SCAN": 285.1, "RPBE": 285.22, "PBEsol": 285.08}, "shifts": [{"from": "free BuNH2's C bonded to 2 H and 2 C (the one at 290.58 eV in r²SCAN, 1.52 and 1.52 Å from its heavy neighbours)", "eV": {"RPBE": -0.41, "PBEsol": -0.41}, "initial-state_part_in_r²SCAN_eV": 1.12, "final-state_part_in_r²SCAN_eV": -1.51}], "in_r²SCAN": {"bader_charge_without_and_with_the_hole_e": [0.05, -1.08], "species'_gain_of_bader_electrons_with_the_hole": 0.24, "range_of_the_like_atoms'_initial-state_shifts_from_this_one_eV": [0.0, 0.25], "correction_for_the_hole's_images_already_included_eV": -0.28}}, {"line": "C 1s", "atom": "C4", "which_is": "C in BuNH2, bonded to 3 H and C", "atoms_like_it_with_itself": 1, "bond_lengths_ang": {"H": [1.09, 1.09, 1.1], "C": [1.52]}, "height_over_the_clean_face's_outermost_heavy_atom_ang": 2.8, "doubt": "With a hole in every cell the work function is under 2 eV, so the species probably draws too many electrons. In one such test, putting the holes twice as far apart cut those by 30%, and the line by 0.11 eV.", "binding_energy_eV": {"r²SCAN": 284.75, "RPBE": 284.83, "PBEsol": 284.68}, "shifts": [{"from": "free BuNH2's C bonded to 3 H and C", "eV": {"r²SCAN": -0.71, "RPBE": -0.78, "PBEsol": -0.74}, "initial-state_part_in_r²SCAN_eV": 0.94, "final-state_part_in_r²SCAN_eV": -1.65}], "in_r²SCAN": {"bader_charge_without_and_with_the_hole_e": [0.0, -1.12], "species'_gain_of_bader_electrons_with_the_hole": 0.24, "correction_for_the_hole's_images_already_included_eV": -0.25}}, {"line": "Mo 3d5/2", "atom": "Mo5", "which_is": "surface Mo bonded to O and 10 Mo, and to N of the species", "atoms_like_it_with_itself": 1, "bond_lengths_ang": {"O": [2.11], "Mo": "2.60 to 3.28", "species N": [2.34]}, "height_over_the_clean_face's_outermost_heavy_atom_ang": -1.0, "binding_energy_eV": {"r²SCAN": 228.14, "RPBE": 228.09, "PBEsol": 228.09}, "shifts": [{"from": "the substrate's own line", "eV": {"r²SCAN": 0.24, "RPBE": 0.19, "PBEsol": 0.19}, "initial-state_part_in_r²SCAN_eV": 0.41, "final-state_part_in_r²SCAN_eV": -0.17}], "in_r²SCAN": {"bader_charge_without_and_with_the_hole_e": [0.54, 0.1], "correction_for_the_hole's_images_already_included_eV": 0.0}}], "agreement_of_the_functionals": {"shifts_whose_sign_they_agree_on": 4, "shifts_whose_sign_they_disagree_on": 0, "other_shifts_within_0.1_eV_of_zero_in_one_or_more": 1, "their_mean_span": "0.08 eV, or 22% of the shifts' mean size"}, "clean_face's_top_atoms'_binding_energies_in_r²SCAN_eV": ["Mo bonded to 2 O and 10 Mo, 1.1 Å deep: 228.29", "Mo bonded to O and 10 Mo, 1.2 Å deep: 228.05", "Mo bonded to 14 Mo, 3.4 Å deep: 228.01"], "structure": {"about": "In Å, with z along the outward normal. The atoms with lines are numbered, and the rest of the species and the slab's nearest atoms follow.", "cell_ang": [[10.891, 0.0, 0.0], [-3.63, 10.268, 0.0], [0.0, 0.0, 22.0]], "atoms": ["N1 0.00 0.00 0.00", "C2 0.06 1.14 0.95", "C3 -1.03 3.29 1.72", "C4 -2.20 4.23 1.53", "Mo5 0.42 0.29 -2.28", "C -1.15 2.04 0.86", "H -2.23 4.60 0.50", "H -3.16 3.74 1.73", "H -2.12 5.11 2.18", "H -0.09 3.80 1.48", "H -0.96 2.99 2.78", "H -1.26 2.37 -0.20", "H -2.07 1.49 1.08", "H 0.97 1.70 0.72", "H 0.15 0.75 1.97", "H 0.79 -0.62 0.20", "H -0.84 -0.55 0.18", "O 1.99 1.23 -1.24", "O -2.65 -1.40 -1.25", "Mo -0.46 2.90 -2.47", "O 2.75 -1.40 -1.25", "Mo -2.18 0.22 -2.42", "Mo 1.35 -2.24 -2.47", "Mo -0.36 -1.00 -4.64", "O -3.58 1.16 -1.28", "O 0.97 3.73 -1.27", "Mo 1.47 1.56 -4.60", "Mo -3.06 2.79 -2.40", "Mo 3.29 0.23 -2.40", "O -4.49 3.73 -1.27", "Mo -1.25 -2.36 -2.40", "Mo -1.25 1.54 -4.64", "Mo -1.37 5.47 -2.45", "Mo 2.40 2.80 -2.41", "Mo 2.36 -1.00 -4.59", "O 0.04 6.30 -1.26", "Mo -3.96 5.36 -2.39"]}, "run_times": ["the ground state of a slab in VASP, in PBEsol and then RPBE and then r²SCAN (88 atoms): 3,188 s on 16 vCPUs (AMD EPYC).", "a core hole of a slab in VASP, in PBEsol and then RPBE and then r²SCAN, 5 runs (88 atoms): 3,373 to 4,401 s each on 16 vCPUs (AMD EPYC)."]}